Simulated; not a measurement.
{"material": "Hg₀.₀₆₂₅Mg₀.₉₃₇₅S/GaAs on GaAs(110)", "family": "junctions between semiconductors of different families", "design": {"substrate": "GaAs", "face": "110", "first": "Hg0.0625Mg0.9375S", "second": "GaAs"}, "method": "VASP, version 6.6.1. Each layer is strained to the substrate's lattice and relaxed in r²SCAN+rVV10, an alloy as one quasirandom cell of 32 atoms. Its band edges are HSE06's, plus the shift that spin–orbit coupling gives the valence edge at Γ in r²SCAN. An alloy's conduction edge is the centre of its lowest valley, by our own unfolding of the cell's states. A cubic alloy's valence edge comes from the centre of its cell's three top levels, which our own code splits again by the standard three-band formula, with the parent crystals' calculated splitting under that strain and the cell's own strength of spin–orbit coupling. A superlattice of the two, of 24 to 128 atoms and relaxed in r²SCAN, lines them up by the electrostatic potential at its inner atoms. Our own optimiser moves the atoms, and a step whose electrons don't converge is discarded and repeated with another algorithm.", "check_against_measurements": {"summary": "Against 14 measured junctions between families, the barrier for holes missed by 0.38 eV on average and by up to 0.75. Ten have germanium or its tin alloy as one side, six of them from one laboratory, and all ten steps came out too large in size. Only two join a III–V to a II–VI, and both came out about 0.2 eV too small. The other two, with silicon and copper chloride, came out 0.6 eV too small, and silicon-rich layers were left out of these rules after that was seen. Ten were measured on (001), where the offset depends on the interface's make-up, and all were calculated on (110). Barriers for electrons missed by 0.34 on average, their changes were no better than predicting none, and the gaps weren't scored.", "properties": {"barrier for holes": {"bar": "missed, with values 0.38 eV off on average against a bar of 0.34, though its error in a change is 0.17 where predicting no change has 0.49", "least_change_taken_as_resolved": "0.65 eV"}}, "failed": {"barrier for electrons": "an error in a change of 0.34 eV, against a bar of 0.17 and 0.33 for predicting no change"}}, "no_result": "The superlattice's relaxation did not settle.", "run_times": ["r²SCAN+rVV10 relaxation of a strained layer in VASP, 2 runs (4 to 32 atoms): 31 to 1,871 s each on 16 vCPUs (AMD EPYC).", "r²SCAN and HSE06 levels of a strained layer in VASP, 2 runs (4 to 32 atoms): 118 to 1,033 s each on 16 vCPUs (AMD EPYC).", "r²SCAN levels of a strained layer, without and with spin–orbit coupling, in VASP, 2 runs (4 to 32 atoms): 30 to 518 s each on 16 vCPUs (AMD EPYC).", "r²SCAN relaxation of the superlattice in VASP, 3 runs (128 atoms): 5,278 to 8,066 s each on 60 vCPUs (AMD EPYC)."]}